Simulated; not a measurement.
{"formula": "C5H5CuN3O6", "space_group": "C2/c", "property": "relaxed structure and formation energy", "method": {"name": "r²SCAN+rVV10", "program": "dft", "known_error": "On molecular and organic crystals with hydrogen in our tests, none with a Hubbard U, it put 14 formation energies 0.1 eV per atom below their measured enthalpies, and made volumes 5% too small, on average. Its competing phases and elements may have used any of our builds. Put on one zero, their energies agreed within 0.13 meV per atom in nine of ten, but about one magnetic run in fifty ended in another state."}, "notes": ["The hull is built from a list of measured and predicted phases of these elements, in the same method. Most of those were relaxed by a learned potential and then loosely by DFT, which in a few left the potential's cell as it was.", "In our tests the cohesive energies of 22 transition metals missed by 0.4 eV per atom on average, and a compound carries its elements' errors in proportion.", "The formation energy leaves out zero-point energy, which matters with so much hydrogen.", "An organic compound can lie far above the hull and still keep, since its bonds change only over high barriers.", "The groups are judged by their atoms' distances, and leave out bonds to metals.", "A label such as C1 counts that element's sites, in the structure's order.", "The formation energy is relative to fcc Cu, graphite, O₂ molecules, N₂ molecules and H₂ molecules.", "Our list of phases has no other structure of this formula, so none was compared.", "r²SCAN binds monovalent Cu in oxides too weakly against divalent Cu and the metal, by about 0.1 eV for each Cu atom in our test against measurement. So it makes Cu₂O unstable against CuO and Cu, though the real one is stable.", "Without a U, the gap in r²SCAN+rVV10 of a compound with moments on an open d shell can be several times too narrow.", "r²SCAN+rVV10 can choose the wrong magnetic order, or give one to a crystal that really has none."], "caution": "Some of these results are doubtful; see the notes after them.", "values": {"formation_energy_eV_per_atom": -0.432, "energy_above_hull_meV_per_atom": 372, "cohesive_energy_eV_per_atom": 4.72, "band_gap_eV": 1.75, "gap_is_direct": true, "least_direct_gap_eV": 1.75, "density_g_per_cm3": 2.16, "volume_Å3_per_atom": 10.26, "magnetic_order": "antiferromagnetic", "kind_of_order_is_decided_in_this_method": false, "net_moment_μB_per_formula_unit": 0.0, "covalent_groups_of_non_metals_per_formula_unit": {"C5H3N2O2": 1, "NO3": 1, "H2O": 1}, "dimensions_of_bonding": 1, "is_polar": false, "nearest_neighbours_Å": {"O–H": 0.98, "C–H": 1.08, "C–O": 1.23, "O–N": 1.23, "C–N": 1.33, "Cu–O": 1.97}, "neighbours": {"Cu": "4 O (2 at 1.97, 1 at 2.18 and 1 at 2.62 Å) and 2 N at 1.97 and 1.98 Å [1 more N at 2.68 Å]", "C1, C2 and C4": "1 H at 1.08 Å, 1 N at 1.33 to 1.34 Å and 1 C at 1.38 to 1.39 Å (N–C–C 120 to 121°)", "C3": "1 N at 1.33 Å and 2 C at 1.38 and 1.50 Å", "C5": "2 O at 1.23 and 1.28 Å (126° apart) and 1 C at 1.50 Å", "O1": "1 N at 1.24 Å and 1 Cu at 2.62 Å (N–O–Cu 79°)", "O2": "1 N at 1.23 Å", "O3": "1 N at 1.30 Å and 1 Cu at 1.97 Å (N–O–Cu 108°)", "O4": "1 C at 1.28 Å and 1 Cu at 1.97 Å (C–O–Cu 115°)", "O5": "1 C at 1.23 Å", "O6": "2 H at 0.98 Å (109° apart) and 1 Cu at 2.18 Å", "N1": "3 O (1 at 1.23, 1 at 1.24 and 1 at 1.30 Å)", "N2 and N3": "2 C at 1.33 to 1.34 Å (119° apart) and 1 Cu at 1.97 to 1.98 Å", "H1, H2 and H3": "1 C at 1.08 Å", "H4 and H5": "1 O at 0.98 Å, facing 1 O at 1.77 to 1.79 Å (O–H···O 163 to 175°)"}, "shortest_distances_of_other_pairs_Å": {"Cu–C": 2.77}, "lowest_mixture_of_other_formulas": [{"formula": "C3H3O3N3", "space_group": "C2/c", "share_of_atoms": 0.5, "formation_energy_eV_per_atom": -0.711, "structure_is_from": "the Materials Project"}, {"formula": "NH4HCO3", "space_group": "Pccn", "share_of_atoms": 0.25, "formation_energy_eV_per_atom": -0.965, "structure_is_from": "the Materials Project"}, {"formula": "CO2", "space_group": "Pa-3", "share_of_atoms": 0.15, "formation_energy_eV_per_atom": -1.384, "structure_is_from": "the Materials Project"}, {"formula": "C", "share_of_atoms": 0.05}, {"formula": "Cu", "share_of_atoms": 0.05}], "energy_above_that_mixture_meV_per_atom": 372}, "measured": ["Measured at an unlisted temperature: a = 21.027 Å, b = 6.320 Å, c = 13.382 Å and β = 102.35° (Acta Crystallographica E, 2005; COD 2205268). The relaxed volume is 5.5% smaller. In the measured cell, the relaxed fractional coordinates put every atom within 0.28 Å of its measured place.", "Measured: volume 10.86 Å³/atom (293 K, diffraction)."], "structure": {"cell": {"a": 20.309, "b": 6.21, "c": 13.231, "beta": 100.37}, "sites": [["Cu", "8f", 0.1367, 0.0649, 0.1525], ["C", "8f", 0.1062, 0.1977, 0.933], ["C", "8f", 0.1074, 0.1623, 0.8298], ["C", "8f", 0.1513, 0.138, 0.4713], ["C", "8f", 0.1517, 0.1756, 0.3683], ["C", "8f", 0.1794, 0.291, 0.5559], ["O", "8f", 0.0068, 0.1129, 0.1262], ["O", "8f", 0.013, 0.4559, 0.3649], ["O", "8f", 0.0892, 0.3427, 0.15], ["O", "8f", 0.1746, 0.2255, 0.6462], ["O", "8f", 0.2058, 0.4605, 0.5353], ["O", "8f", 0.2355, 0.2137, 0.1734], ["N", "8f", 0.0253, 0.3027, 0.1367], ["N", "8f", 0.1288, 0.0482, 0.0022], ["N", "8f", 0.1307, 0.0231, 0.2988], ["H", "8f", 0.0876, 0.3463, 0.9595], ["H", "8f", 0.0901, 0.2833, 0.772], ["H", "8f", 0.1703, 0.3257, 0.3424], ["H", "8f", 0.231, 0.3468, 0.1326], ["H", "8f", 0.2346, 0.2607, 0.7614]], "relaxed_in": "r²SCAN+rVV10", "before_relaxation": {"source": "a measured one from the Crystallography Open Database", "space_group": "C2/c", "cell": {"a": 21.027, "b": 6.32, "c": 13.382, "beta": 102.35}, "sites": [["Cu", "8f", 0.1336, 0.068, 0.1513], ["C", "8f", 0.1048, 0.2003, 0.9295], ["C", "8f", 0.1068, 0.16, 0.828], ["C", "8f", 0.1504, 0.1241, 0.471], ["C", "8f", 0.1514, 0.1624, 0.3702], ["C", "8f", 0.1772, 0.2773, 0.5572], ["O", "8f", 0.0085, 0.1084, 0.123], ["O", "8f", 0.0123, 0.4429, 0.3679], ["O", "8f", 0.087, 0.3386, 0.1487], ["O", "8f", 0.1722, 0.2133, 0.6456], ["O", "8f", 0.2032, 0.441, 0.5385], ["O", "8f", 0.2271, 0.2365, 0.1796], ["N", "8f", 0.0253, 0.2954, 0.1337], ["N", "8f", 0.1275, 0.057, 0.0001], ["N", "8f", 0.1299, 0.0195, 0.2985], ["H", "8f", 0.0877, 0.3269, 0.9475], ["H", "8f", 0.0914, 0.2627, 0.779], ["H", "8f", 0.1674, 0.2907, 0.352], ["H", "8f", 0.223, 0.341, 0.134], ["H", "8f", 0.2361, 0.244, 0.781]]}}, "notes_on_the_results": {"notes": ["DFT reaches this structure both by itself and after a learned potential has taken the relaxation's first steps. No distortion of lower symmetry was looked for, except any that an order of spins or orbitals brings, so the crystal may be unstable against one.", "The lowest orders that were compared lie within 1 meV per magnetic atom of each other, so in this method the crystal would order only below about 10 K, if at all, unless other pairs of spins couple more strongly.", "Its volume ends 6% smaller than in the measured structure from which it began. The calculation leaves out thermal and zero-point expansion.", "Through its 4 O, Cu shares an edge with 1 N. Through its 3 O, N1 shares an edge with 1 Cu. That count leaves out C.", "The strongest bonds, judged by their lengths, form chains, and the shortest contact between those is O–H at 1.77 Å. Between atoms other than H it is O–O at 2.72 Å.", "The magnetic order is undecided, since the lowest states are too close to rank with confidence.", "The band gap is direct, at the zone-boundary point k = (1, 0, 0). The conduction bands are as low at Γ, to within 0.01 eV. Here k is in the reciprocal axes of the conventional cell."]}, "run_times": {"relaxation_and_ground_state": ["The learned potential PET-MAD, first guess at the structure, which DFT may not use (80 atoms): 40 s on 4 vCPUs (AMD EPYC).", "r²SCAN+rVV10 single point, 15 runs: from 9 s (80 atoms, 12 k-points, spin-polarised, light settings) to 62 s (160 atoms, 12 k-points, spin-polarised, light settings) on 16 vCPUs, summing to 6.0 min.", "r²SCAN+rVV10 relaxation, 5 runs (80 atoms, spin-polarised): from 31 s (12 k-points, 8 steps) to 2.5 min (60 k-points, 2 steps) on 16 vCPUs (AMD EPYC), summing to 5.9 min.", "r²SCAN+rVV10 single point with band energies, 2 runs (80 atoms, 60 k-points, spin-polarised): 2.4 min (bands at 55 k-points) and 2.5 min (bands at 36 k-points) on 16 vCPUs (AMD EPYC).", "Together these used 4.5 vCPU-hours."]}}